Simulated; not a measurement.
{"formula": "Rb2UTe3O12", "space_group": "R-3m", "property": "orbital make-up of the electronic states", "method": {"name": "r²SCAN, with Löwdin's projections of the states", "program": "our DFT code", "known_error": "In our tests on 61 crystals, our DFT code and VASP agreed within 0.05 eV on a centre and 1 point on a share nine times in ten, but another choice of orbitals often changes a share by 10 to 60% of itself, and typically moves a centre by 0.1 eV, or by 0.3 for an early metal's d and 0.7 for a metal's p."}, "notes": ["Our DFT code projects the states on free atoms' orbitals, made orthogonal by Löwdin's method, and our own script averages over energy, so counts and shares are approximate.", "A shell's centre is the mean energy of the middle 80% of its filled states, over all its element's atoms, and its marks are the means around their 10% and 90% points. Its count includes its share of the bonds, so a formally empty shell has one too.", "What a shell has below the lowest energy that is counted, as in the 2s bands of N, O and F, is left out, so its count can be short.", "Energies are from the Fermi level, and states are counted down to −12 eV, or −17 for Rb 4p and Te 5s. A shell may have gaps between its marks, so its centre is a mean and needn't be a level. Weight in a distant band can pull a mark far out, and the centre too.", "In reality the 5f states of U are much changed by spin–orbit coupling and by correlation, which are left out, so their figures are only a rough guide.", "Densities of states are of both spins, and are converged to about 5%, except beside narrow peaks and in dips. Those at the Fermi level are averaged over about 0.1 eV, so beside a steep edge they take in its tail.", "The empty d shell of Rb isn't projected on, though those of Ca, Sr and Ba are. So the other atoms' figures take in part of that weight, and can read up to about a fifth higher than they would beside one of those three.", "The rest of the states lies in shells that aren't named, such as most elements' outer s, or in no orbital, as between the atoms. Most metals' empty p shells aren't projected on, so their neighbours' counts and shares take in part of that weight.", "The d shell of U is wide enough to take in part of the neighbours' states, so its weight in the filled states and at the Fermi level can be too high.", "These states are calculated without spin–orbit coupling, which would split Rb 4p and Te 5p.", "The remaining notes are on the crystal's structure and ground state.", "A partly filled 5f shell has several states in r²SCAN, and a calculation can end in one that is up to 0.1 eV per atom above the lowest, with another gap and another ranking of the magnetic orders.", "The ground state's moments on uranium are the spins alone, without the orbital moments that spin–orbit coupling brings. The real moments on uranium, and their order, may be quite different, or they may vanish.", "r²SCAN can give a metal moments that are too large, or that the real one lacks, and can choose the wrong order."], "caution": "The crystal's structure or ground state is in some doubt; see the notes after the results.", "values": {"filled_shells": {"Rb 4p": {"electrons_per_atom": 6.0, "centre_eV": -11.43, "lower_mark_eV": -11.5, "upper_mark_eV": -11.4}, "U 6d": {"electrons_per_atom": 1.5, "centre_eV": -5.48, "lower_mark_eV": -7.9, "upper_mark_eV": -3.6}, "U 5f": {"electrons_per_atom": 2.6, "centre_eV": -2.42, "lower_mark_eV": -5.4, "upper_mark_eV": -0.5}, "Te 5s": {"electrons_per_atom": 0.8, "centre_eV": -11.16, "lower_mark_eV": -13.4, "upper_mark_eV": -2.2}, "Te 5p": {"electrons_per_atom": 1.2, "centre_eV": -7.84, "lower_mark_eV": -9.8, "upper_mark_eV": -5.5}, "O 2p": {"electrons_per_atom": 4.8, "centre_eV": -4.62, "lower_mark_eV": -7.8, "upper_mark_eV": -3.1}}, "states_at_the_fermi_level_per_eV_per_atom": 0.09, "mean_states_per_eV_per_atom_in_ranges_from_the_fermi_level": {"−1.5 to 0 eV": 0.074, "−0.3 to 0 eV": 0.083, "0 to 0.3 eV": 0.091, "0 to 1.5 eV": 0.17}, "shares_at_the_fermi_level_percent": {"O 2p": 34, "Te 5s": 28, "U 5f": 20, "Te 5p": 3, "U 6d": 3, "the rest": 12}, "states_at_the_fermi_level_per_eV_per_atom_of_its_element": {"U 6d": 0.041, "U 5f": 0.32, "Te 5s": 0.15, "Te 5p": 0.016, "O 2p": 0.045}}, "structure": {"cell": {"a": 7.341, "c": 18.917}, "sites": [["Rb", "6c", 0, 0, 0.3844], ["U", "3a", 0, 0, 0], ["Te", "9d", 0.5, 0, 0.5], ["O", "18h", 0.1305, 0.8695, 0.1841], ["O", "18h", 0.1367, 0.8633, 0.9336]], "relaxed_in": "r²SCAN", "starting_structure": "a calculated one from the Alexandria database"}, "ground_state": {"method": "r²SCAN", "program": "our DFT code", "energy_above_hull_meV_per_atom": 17, "magnetic_order": "antiferromagnetic", "kind_of_order_is_decided_in_this_method": false}, "notes_on_the_results": {"notes": ["Within 1.5 eV of the Fermi level the density of states, per eV and atom and averaged over about 0.1 eV, is highest (0.57) at the upper end of that range. Unaveraged, it is under 0.002, as in a gap or a very light band, from about −2.53 to −0.78 eV.", "The remaining notes are on the crystal's structure and ground state.", "The magnetic order is undecided, since the lowest states are too close to rank with confidence.", "The ground state's Fermi level lies about 0.8 eV above a gap of about 1.8 eV, with 4 electrons between them for every 36 atoms. r²SCAN puts the filled 5f levels of uranium too high and the empty ones too low, which can close a gap. Such salts are usually insulators, so the real crystal may well have a gap."]}, "run_times": {"this_property": ["Our DFT code, r²SCAN single point with density of states (36 atoms, 108 k-points, 726-point k-mesh for the density of states, spin-polarised): 3.8 min on 16 vCPUs (AMD EPYC)."]}}